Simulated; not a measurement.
{"formula": "BaS", "space_group": "Fm-3m", "property": "point defect", "of": {"defect": "F on S's site"}, "method": {"name": "DD-RSH-CAM supercell at one k-point, with the atoms held where r²SCAN+rVV10 left them after a search in PBEsol, and corrected for its size", "program": "VASP 6.6.1, with our DFT code for the band gap and the permittivities, and pydefect 0.10.1 for the correction", "known_error": "Seventeen donors' levels were 0.19 eV from measured ones on average, but the six deeper than 0.1 eV were 0.4 off and the worst 1.7."}, "notes": ["Charges from +1 to −1 were calculated, in a supercell of 54 atoms whose images lie 13.6 Å apart. There, at one mean-value k-point, away from Γ, VASP relaxed ten defect structures with PBEsol, and then, with r²SCAN+rVV10, the best at each charge that the defect held. A relaxation stops, often at its first step in the second functional, once it is predicted to gain under 4 meV more in the first or 8 meV in the second, and that gain is counted. One that runs out of steps may have up to 50 meV left. The size correction (after Kumagai and Oba) uses a static permittivity of 12.7.", "Only the nearest neighbours are listed, so longer bonds may be left out.", "A shallow level's depth isn't the hybrid's own, since the model takes its mass and permittivity from the study in r²SCAN.", "The remaining notes are on the crystal's structure and ground state.", "The gap in r²SCAN+rVV10 is typically 20 to 30% too narrow, by our tests."], "caution": "Some of these results are doubtful; see the notes after them.", "structure": {"cell": {"a": 6.392}, "sites": [["Ba", "4a", 0, 0, 0], ["S", "4b", 0.5, 0.5, 0.5]], "relaxed_in": "r²SCAN+rVV10", "starting_structure": "a measured one from the Crystallography Open Database"}, "values": {"host_band_gap_eV": 3.89, "stable_charges": [1, 0], "transition_levels": [{"charges": "+1/0", "above_valence_band_eV": 3.85, "below_conduction_band_eV": 0.04, "kind": "shallow donor"}]}, "ground_state": {"method": "r²SCAN+rVV10", "program": "our DFT code", "energy_above_hull_meV_per_atom": 0, "magnetic_order": "none"}, "notes_on_the_results": {"notes": ["VASP then ran DD-RSH-CAM on two of the defect's structures and on the perfect cell, with the atoms held. Those are the states that were stable in r²SCAN or might become so, and the hybrid hasn't tested any other charge. The valence-band top is the perfect cell's highest level, moved by r²SCAN's step from its k-point to the true top, and the gap of 3.9 eV is DD-RSH-CAM's by our DFT code. DD-RSH-CAM's share of exact exchange falls from 100% at short range to 23% at long range, which is the inverse of the crystal's electronic permittivity, and is half way between at 0.4 Å.", "As the Fermi level rises through the gap, the defect's charge goes from +1 to 0. (+1/0) is shallow: no deeper state of its electron was found, and a hydrogen-like model with a calculated band mass of 0.42 free-electron masses binds it by roughly 0.035 eV. No negative state was found to be stable in the gap.", "Counting from the valence-band top, the study from r²SCAN+rVV10's energies, in HSE06's gap of 3.1 eV, has (+1/0) shallow, about 0.035 eV from the conduction-band bottom by a hydrogen-like model.", "At a charge of +1, it has 3 Ba at 2.81 Å, where S had 6 Ba at 3.20 Å (of which 3 Ba are now 3.65 Å away), and lies 0.6 Å off the site.", "In DD-RSH-CAM some of the charge is in a band at a charge of 0, so that state is left out.", "At a charge of −1 the extra electrons spread widely from each of the search's usual starting structures that settled in PBEsol, whose conduction band lies too low. So three distorted starting structures were relaxed again at a k-point where that band lies 0.26 eV higher. None gave a settled structure with those electrons localised in the gap. A DX centre isn't ruled out.", "These further numbers aren't settled. A state at a charge of 0 isn't counted, since some of the charge is in a band. If it is counted, then by DD-RSH-CAM's own states, at +1 and 0, (+1/0) lies 0.17 eV below the conduction-band bottom. The energy of so spread an electron depends on the cell. At its one k-point, the perfect crystal's lowest empty level lies 0.31 eV above the conduction-band bottom, and the electron gains up to 0.33 eV by exchange with itself."]}, "run_times": {"this_property": ["Our DFT code, r²SCAN DFPT permittivity and Born charges with their ground state (2 atoms, 6×6×6 k-mesh, further k-points of its own for the field's response): 8 s on 4 vCPUs (AMD EPYC).", "Our DFT code, RPA@r²SCAN dielectric matrix at one q-point with its ground state (2 atoms, 2×2×2 k-mesh, 586 empty bands, 150 eV screening cutoff): 8 s on 4 vCPUs (Intel Xeon).", "Our DFT code, DD-RSH-CAM single point (2 atoms, 5×5×5 k-mesh): 6 s on 16 vCPUs (Intel Xeon).", "Our DFT code, DD-RSH-CAM's screened stand-in single point with band energies (2 atoms, 5×5×5 k-mesh, bands at 2 k-points): 10 s on 16 vCPUs (Intel Xeon).", "Our DFT code, r²SCAN single point, 2 runs (2 atoms): 4 s (5×5×5 k-mesh) and 4 s (8×8×8 k-mesh) on 4 vCPUs (AMD EPYC).", "Our DFT code, r²SCAN single point with band energies, 3 runs (2 atoms, 5×5×5 k-mesh): from 3 s (bands at 6 k-points) to 5 s (bands at 47 k-points) on 4 vCPUs (AMD EPYC), summing to 12 s.", "Our DFT code, HSE06 single point with band energies (2 atoms, 5×5×5 k-mesh, bands at 2 k-points): 10 s on 16 vCPUs (Intel Xeon).", "Our DFT code, r²SCAN single point with band energies (2 atoms, 7×7×7 k-mesh, bands at 4 k-points): 4 s on 4 vCPUs (Intel Xeon).", "Our DFT code, r²SCAN DFPT Γ-point phonons, permittivity and Born charges with their ground state (2 atoms, 6×6×6 k-mesh, further k-points of its own for the field's response): 11 s on 4 vCPUs (Intel Xeon).", "pydefect, finite-size charge corrections, 9 runs: 2 s each on 4 vCPUs (AMD EPYC), summing to 18 s.", "Its runs, timed or not, include those on the perfect crystal, and the semilocal search for the defect's structures."]}}